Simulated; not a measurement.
{"formula": "Ce3Pr2NdN6", "space_group": "C2/m", "property": "magnetic ground state among collinear orders", "method": {"name": "r²SCAN", "program": "our DFT code", "known_error": "On compounds of Ce, Yb and the actinides in our tests, it told rightly whether a magnet has a net moment or is an antiferromagnet in 29 of 41, and gave moments to 30 of 43 that have no magnetic order. Its competing phases and elements may have used any of our builds. Put on one zero, their energies agreed within 0.13 meV per atom in nine of ten, but about one magnetic run in fifty ended in another state."}, "notes": ["The moments are spins alone, and a site's is that within a sphere whose radius is about 0.4 of its atom's shortest bond.", "A label such as Ce1 counts that element's sites, in the structure's order.", "Pr and Nd are calculated as trivalent, with their 4f electrons held in the core, so those moments and levels are left out. Their PAW files are pslibrary's, regenerated with an added f projector that was set by agreement with VASP.", "r²SCAN leaves the 4f electron of trivalent Ce at the Fermi level, which can make an insulator a metal. A partly filled 4f shell has several states in r²SCAN, and a calculation can end in one that is up to 0.1 eV per atom above the lowest.", "r²SCAN can give a metal moments that are too large, or that the real one lacks, and can choose the wrong order.", "The moment on Ce is the spin alone, without the orbital moment, which opposes the spin and is usually larger."], "caution": "Some of these results are doubtful; see the notes after them.", "structure": {"cell": {"a": 6.269, "b": 10.858, "c": 6.278, "beta": 109.43}, "sites": [["Ce", "2a", 0, 0, 0], ["Ce", "4g", 0, 0.3336, 0], ["Pr", "4h", 0, 0.1667, 0.5], ["Nd", "2d", 0, 0.5, 0.5], ["N", "4i", 0.2574, 0, 0.7649], ["N", "8j", 0.2464, 0.1655, 0.2353]], "relaxed_in": "r²SCAN", "starting_structure": "a calculated one from the Alexandria database"}, "values": {"magnetic_order_without_the_4f_moments_of_Pr_and_Nd": "antiferromagnetic", "kind_of_order_is_decided_in_this_method": true, "net_moment_without_the_4f_moments_of_Pr_and_Nd_μB_per_formula_unit": 0.0, "site_moments_without_the_4f_moments_of_Pr_and_Nd_μB": {"Ce1": [0.43, -0.43], "Ce2": [0.43, -0.43]}, "list_of_orders": [{"order": "the ground state's order (spins opposed in none of the Ce2–Ce2 pairs at 3.62 Å, 1/4 of the Ce1–Ce1 pairs at 6.27 Å and 2/5 of the Ce2–Ce2 pairs at 6.27 Å)", "energy_meV_per_magnetic_atom": -2.2}, {"order": "parallel spins", "energy_meV_per_magnetic_atom": 0}, {"order": "spins opposed in 2/3 of the Ce2–Ce2 pairs at 3.62 Å, 3/4 of the Ce1–Ce1 pairs at 6.27 Å and 3/5 of the Ce2–Ce2 pairs at 6.27 Å", "energy_meV_per_magnetic_atom": 9.3}]}, "ground_state": {"method": "r²SCAN", "program": "our DFT code", "energy_above_hull_meV_per_atom": 0}, "notes_on_the_results": {"notes": ["By their coarse meshes of k-points, the list's energies can be several meV off.", "Spins are parallel out to 3.62 Å, and opposed in 1/4 of the Ce1–Ce1 pairs at 6.27 Å and in 2/5 of the Ce2–Ce2 pairs at 6.27 Å. The spins form alternating (001) layers, 5.9 Å apart.", "This is the lowest state found from 15 collinear starts. The list's distances and energies, per Ce, are from rougher runs with fewer k-points, on the structure relaxed from parallel spins. With the full k-points, and relaxed only where that promised a gain, this state lies 4.5 meV per Ce below parallel spins. Relaxing this order promised next to no gain, so its structure is the one to which the parallel start relaxed. The list leaves out further states, from +10.0 up."]}}